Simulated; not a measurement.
{"formula": "Bi2Ge2Se5", "space_group": "P-3m1", "property": "one free layer's structure and bands, and the energy to peel it off the crystal", "method": {"name": "r²SCAN+rVV10, with HSE06 for the gap that is marked so", "program": "dft", "known_error": "In our tests its exfoliation energies lay within the wide scatter of measurements for three crystals and 35% under the one measurement for a fourth, the gaps of 11 monolayers were on average a fifth narrower than tunnelling spectra give on a substrate (which itself narrows them), and the ionisation energies of three dichalcogenides were within 0.15 eV of the usual values on a substrate, so that with the narrow gaps their affinities came out 0.4 to 0.6 eV too large, while wide-gap BN's ionisation energy was 1.5 eV too small. Those tests were all without HSE06."}, "notes": ["Here k is in the reciprocal vectors of the layer's cell.", "The layer's other figures leave out spin–orbit coupling.", "The shortest contact between the crystal's layers is Se–Se.", "The layer was relaxed with about 14 Å of vacuum between its images, keeping its symmetry, and wasn't tested for distortions or unstable vibrations. Its cell is converged to about 0.3% by its stress, with any steps made between relaxations in fixed cells.", "The space group and the ground state are the bulk crystal's, as are the sizes of the errors in the later notes, though their warnings about the method hold for the layer too.", "The remaining notes are on the crystal's structure and ground state.", "The ground state's two gaps alone don't show whether spin–orbit coupling has inverted the bands.", "Without spin–orbit coupling, the gap in r²SCAN+rVV10 of a compound of Pb, Bi or Po can be far wider than the real one, as it is in PbTe and Bi₂Te₃.", "With spin–orbit coupling a gap in r²SCAN+rVV10 is usually too narrow, unless the bands are inverted, so it needn't be nearer the real one than the gap without."], "caution": "Some of these results are doubtful; see the notes after them.", "structure": {"free_layer": {"layer_group_in_its_standard_setting": "p-3m1", "cell": {"a": 4.055, "b": 4.055, "gamma": 120.0}, "columns": ["element", "x", "y", "height_Å"], "atoms": [["Bi", 0.0, 0.0, -5.153], ["Bi", 0.0, 0.0, 5.153], ["Ge", 0.3333, 0.6667, -1.592], ["Ge", 0.6667, 0.3333, 1.592], ["Se", 0.3333, 0.6667, -6.745], ["Se", 0.6667, 0.3333, -3.153], ["Se", 0.0, 0.0, 0.0], ["Se", 0.3333, 0.6667, 3.153], ["Se", 0.6667, 0.3333, 6.745]], "relaxed_in": "r²SCAN+rVV10"}, "bulk_crystal": {"cell": {"a": 4.061, "c": 16.313}, "sites": [["Bi", "2c", 0, 0, 0.3151], ["Ge", "2d", "1/3", "2/3", 0.0974], ["Se", "1a", 0, 0, 0], ["Se", "2d", "1/3", "2/3", 0.4128], ["Se", "2d", "1/3", "2/3", 0.8072]], "relaxed_in": "r²SCAN+rVV10", "starting_structure": "a calculated one, made by putting other elements into a structure from the Materials Project or the Crystallography Open Database and relaxing it with the learned potential PET-OMat"}}, "values": {"exfoliation_energy_meV_per_Å2": 19.0, "exfoliation_energy_meV_per_atom": 30, "layer_band_gap_eV": 0.85, "layer_gap_is_direct": null, "layer_least_direct_gap_eV": 0.92, "layer_least_direct_gap_at": "Γ", "layer_band_gap_hse06_eV": 1.07, "layer_band_gap_with_spin_orbit_eV": 0.5, "layer_ionisation_energy_eV": 5.62, "layer_electron_affinity_eV": 4.77, "layer_magnetic_order": "none", "layer_thickness_between_outermost_nuclei_Å": 13.49, "layer_strain_when_freed_percent": -0.2, "layer_spacing_in_the_crystal_Å": 16.31, "shortest_contact_between_layers_Å": 3.69}, "ground_state": {"method": "r²SCAN+rVV10", "program": "dft", "energy_above_hull_meV_per_atom": 41, "magnetic_order": "none"}, "notes_on_the_results": {"notes": ["The layer's gap comes out indirect, with its valence top at a point near k = (0.31, 0.03) and its conduction bottom at Γ, but by under 0.1 eV, too little for the method to settle.", "In HSE06, by the DFT code, at the same positions and without spin–orbit coupling, the layer's gap is 1.07 eV, direct or nearly so. The crystal's gap in HSE06 is 0.79 eV.", "In the DFT code's r²SCAN+rVV10, the layer's gap is 0.50 eV with spin–orbit coupling and 0.85 eV without. The gaps alone don't show whether it has inverted the bands."]}, "run_times": {"this_property": ["r²SCAN+rVV10 single point, 7 runs (9 atoms): from 7 s (36 k-points, cell with vacuum) to 18 s (192 k-points) on 4 vCPUs, summing to 84 s.", "r²SCAN+rVV10 single point (9 atoms, 192 k-points): 10 s on 16 vCPUs (AMD EPYC).", "r²SCAN+rVV10 relaxation in a fixed cell, 3 runs (9 atoms, 64 k-points, cell with vacuum): from 7 s (4 steps) to 10 s (6 steps) on 16 vCPUs (AMD EPYC), summing to 24 s.", "r²SCAN+rVV10 single point with band energies, 6 runs (9 atoms, 64 k-points, cell with vacuum): from 7 s (bands at 53 k-points) to 10 s (bands at 42 k-points) on 16 vCPUs (AMD EPYC), summing to 53 s.", "HSE06 single point with band energies, 2 runs (9 atoms): 35 s (98 k-points, bands at 5 k-points) and 43 s (49 k-points, bands at 4 k-points, cell with vacuum) on 16 vCPUs (AMD EPYC).", "r²SCAN+rVV10+SOC single point with band energies, 2 runs (9 atoms, 36 k-points, cell with vacuum): 10 s (bands at 11 k-points) and 10 s (with a search for the band edges over many further k-points) on 16 vCPUs (AMD EPYC).", "Together these used 55 vCPU-minutes."]}}